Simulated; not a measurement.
{"formula": "NpSn3", "space_group": "Pm-3m", "property": "Mössbauer parameters", "of": {"nucleus": "237Np"}, "method": {"name": "r²SCAN", "program": "dft", "known_error": "In our tests its isomer shifts missed 6 measured ones by 6 mm/s on average, of a range of 92."}, "notes": ["The parameters are for atoms at rest. They are calculated with harder PAW data than usual. Velocities are for the γ ray of 59.54 keV. The coupling is eQVzz, for the ground level's tabulated quadrupole moment Q of +3886 mb (Stone, IAEA, INDC(NDS)-0833, 2021).", "The isomer shift is against NpAl₂, from the density at the nucleus by a straight line that is fitted to the measured shifts of 6 sites. So few sites, of which only one is in a metal, make the known error itself unsure. The one of Np(VI) was missed by 16 mm/s when it was left out of the fit. We haven't compared this nucleus's calculated couplings with measured ones.", "Spin–orbit coupling is left out, which can move the gradients at and beside Np and Sn. In our tests it moved some heavy elements' by next to nothing, and Bi's in Bi₂Se₃ by over half.", "The gradients are those of the magnetic state, whose order, uneven filling of the orbitals or slight distortion can give a site a gradient or an asymmetry that the structure's symmetry forbids.", "The remaining notes are on the crystal's structure and ground state.", "r²SCAN puts grey tin, the reference for Sn, about 0.1 eV per atom too far below white tin, the metal (against the real difference in Mehl et al., arXiv:2010.07168). So a metal's formation energy can be about 0.1 eV too high for each Sn atom, as our fit to measured intermetallics also finds, with a wide scatter. That changes its energy above the hull only where elemental Sn is a competing phase.", "A partly filled 5f shell has several states in r²SCAN, and a calculation can end in one that is up to 0.1 eV per atom above the lowest, with another gap and another ranking of the magnetic orders. In our tests, r²SCAN's volumes for metals with moments on uranium, plutonium or americium ran from 6% too small to 15% too large.", "The ground state's moments on neptunium are the spins alone, without the orbital moments that spin–orbit coupling brings. The real moments on neptunium, and their order, may be quite different, and in many such metals they vanish.", "DFT can miss strong correlation in the 5f bands of neptunium, so the real states at the Fermi level may be quite different.", "r²SCAN can give a metal moments that are too large, or that the real one lacks, and can choose the wrong order."], "caution": "The crystal's structure or ground state is in some doubt; see the notes after the results.", "values": {"sites": {"Np": {"isomer_shift_mm_per_s": 22, "quadrupole_coupling_mm_per_s": null}}}, "structure": {"cell": {"a": 4.682}, "sites": [["Np", "1a", 0, 0, 0], ["Sn", "3c", 0, 0.5, 0.5]], "relaxed_in": "r²SCAN", "starting_structure": "a measured one from the Crystallography Open Database"}, "ground_state": {"method": "r²SCAN", "program": "dft", "energy_above_hull_meV_per_atom": 1, "magnetic_order": "antiferromagnetic"}, "notes_on_the_results": {"notes": ["At Np the calculation gives a quadrupole coupling eQVzz of +0.52 mm/s, from Vzz = +0.27 along ⟨100⟩ and η = 0 (a coarser mesh of k-points changes it by 0.15 mm/s), with Vzz in 10²¹ V/m².", "No quadrupole coupling is given as a value, since the f shell may be partly filled, and this calculation can't be relied on for which of its orbitals are filled.", "No hyperfine field is given, since at Np it usually comes mostly from the 5f electrons' orbital moment, which needs spin–orbit coupling.", "The structure's symmetry would allow no gradient at Np, but the magnetic order, or a distortion too slight to be shown, breaks that symmetry.", "The remaining notes are on the crystal's structure and ground state.", "In its magnetic order, a distortion strains the crystal by up to 0.7%, which is averaged out in the structure that is given."]}, "run_times": {"this_property": ["r²SCAN single point with electric field gradients, 2 runs (8 atoms, spin-polarised, 800 eV cutoff): 2.4 min (968 k-points) and 3.5 min (1,960 k-points) on 16 vCPUs (AMD EPYC)."]}}